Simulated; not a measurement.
{"formula": "La4Fe3C5", "space_group": "C2/m", "property": "magnetic ground state among collinear orders", "method": {"name": "r²SCAN", "program": "dft", "known_error": "On metals of V to Ni other than oxides and halides in our tests, it told rightly whether a magnet has a net moment or is an antiferromagnet in 82 of 96, made strong magnets' net moments 14% too large on average, and gave moments to 13 of 22 that have no magnetic order. Its competing phases and elements may have used any of our builds. Put on one zero, their energies agreed within 0.13 meV per atom in nine of ten, but about one magnetic run in fifty ended in another state."}, "notes": ["The moments are spins alone, and a site's is that within a sphere whose radius is about 0.4 of its atom's shortest bond.", "A label such as La1 counts that element's sites, in the structure's order.", "r²SCAN puts the magnetic metals Cr, Fe and Co too low in energy beside many of their compounds, so one that has been made can seem unstable, most of all where that element is among its competing phases.", "Plain r²SCAN's moments in the antiferromagnetic metals that we tested were about right where the measured ones are large, but 1 to 2 μB too high where those are about 2 μB or less. Plain r²SCAN also gives moments, small or large, to many metals that have no magnetic order."], "caution": "Some of these results are doubtful; see the notes after them.", "structure": {"cell": {"a": 11.869, "b": 3.882, "c": 9.77, "beta": 110.82}, "sites": [["La", "4i", 0.1047, 0, 0.4067], ["La", "4i", 0.2576, 0, 0.8363], ["Fe", "2a", 0, 0, 0], ["Fe", "4i", 0.4563, 0, 0.1666], ["C", "2b", 0, 0.5, 0], ["C", "4i", 0.3101, 0, 0.3809], ["C", "4i", 0.3942, 0, 0.3177]], "relaxed_in": "r²SCAN", "starting_structure": "a calculated one from the Alexandria database"}, "values": {"magnetic_order": "antiferromagnetic", "kind_of_order_is_decided_in_this_method": true, "net_moment_μB_per_formula_unit": 0.0, "site_moments_μB": {"La1": [0.08, -0.08], "Fe1": [2.44, -2.44], "Fe2": [2.02, -2.02], "C1": [0.1, -0.1], "C2": [0.04, -0.04]}, "list_of_orders": [{"order": "the ground state's order (spins opposed in none of the Fe1–Fe2 pairs at 2.69 Å, all at 5.08 Å and all of the Fe2–Fe2 pairs at 6.22 Å)", "energy_meV_per_magnetic_atom": -38}, {"order": "spins opposed in none of the Fe1–Fe2 pairs at 2.69 Å, all at 5.08 Å and none of the Fe2–Fe2 pairs at 6.22 Å", "energy_meV_per_magnetic_atom": -14.7}, {"order": "parallel spins", "energy_meV_per_magnetic_atom": 0}, {"order": "spins opposed in all of the Fe1–Fe2 pairs at 2.69 Å, none at 5.08 Å and all of the Fe2–Fe2 pairs at 6.22 Å", "energy_meV_per_magnetic_atom": 169}]}, "ground_state": {"method": "r²SCAN", "program": "dft", "energy_above_hull_meV_per_atom": 67}, "notes_on_the_results": {"notes": ["By their coarse meshes of k-points, the list's energies can be several meV off.", "Spins are parallel out to 3.88 Å, and opposed in all of the Fe1–Fe2 pairs at 5.07 Å and in all of the Fe2–Fe2 pairs at 5.20 Å.", "This is the lowest state found from 20 collinear starts. The list's distances and energies, per Fe, are from rougher runs with fewer k-points, on the structure relaxed from parallel spins. With the two compared states relaxed and with the full k-points, this state lies 41 meV per Fe below parallel spins. The list leaves out further states, from +1.1 up."]}}